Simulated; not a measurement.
{"material": "amorphous Ta₀.₇Si₀.₃O₂.₃₅ on InGaAs₂", "family": "amorphous insulators on silicon, germanium and other cubic channels", "design": {"channel": "InGaAs2", "host": "Ta", "guest": "Si", "share": 0.3, "nitrogen": 0}, "what": "one cell of amorphous Ta₀.₇Si₀.₃O₂.₃₅", "formula": "Ta22O73Si9", "method": "Quenched from the melt with the learned potential PET-MAD, which also gave the vibrations, and relaxed with its cell in r²SCAN (our DFT code). The gap with vibrations is from one snapshot, so its difference from the gap at rest is noisy. A gap is at Γ. It passes over one filled level for every 20 anions, and up to as many empty ones that are spread over fewer than ten atoms. The optical permittivity is from r²SCAN in VASP.", "check_against_measurements": {"summary": "This method failed its check, against internal photoemission from one group on 12 channels and photoemission from seven groups on silicon. Between channels, a change in the insulator's conduction edge over the channel's valence edge was 0.68 eV off (root mean square), where 0.5 was allowed and predicting no change gives 0.70. A change of insulator was 0.69 eV off for electrons, against 0.64, and 0.87 for holes, against 0.92. Without silica, both were about twice as far off as predicting no change. Against internal photoemission, the conduction edges of insulators other than silica lay 0.5 eV too low on silicon, on average, and 0.5 eV too high on germanium. Barriers for holes were 0.7 eV too high on average, and Al₂O₃'s and HfO₂'s on silicon 0.9 to 2.3 eV too high. Nine of the alloy channels weren't compared, SiGe among them. The channel's gap, which the barrier for electrons subtracts, is unchecked, as are the density, the permittivity and the bonds.", "properties": {}}, "caveats": ["By our own rule, a cell is partly crystallised if its cations' strongest Bragg peak is over half a perfect crystal's. Glassy ones have 0.15 to 0.4 of it, and some lie between.", "The hybrid's gaps of these glasses can miss those of real films by about 2 eV either way. Silica's is 9.9 eV against a measured 8.9 (Afanas'ev and Stesmans, 2000)."], "quench_ps": 14.1, "partly_crystallised": false, "density_g_cm3": 5.248, "optical_permittivity_zz": 3.191, "gap_ev": {"r2scan": 4.128, "hse06": 5.226, "dielectric_dependent_pbe0": 6.598, "dielectric_dependent_pbe0_with_vibrations": 6.054}, "cations": {"Si": {"anions_around": 4.0, "median_bond_angstrom": 1.626}, "Ta": {"anions_around": 5.273, "median_bond_angstrom": 1.927}}, "largest_force_left_ev_angstrom": 0.04, "structure_from_learned_potential": {"lattice_angstrom": [[11.953, 0.0, 0.0], [0.0, 11.953, 0.0], [0.0, 0.0, 11.953]], "sites_fractional": [["O", 0.2792, 0.7159, 0.8034], ["O", 0.3445, 0.1979, 0.3168], ["O", 0.136, 0.3167, 0.5941], ["O", 0.1368, 0.5424, 0.2795], ["O", 0.3797, 0.9307, 0.0731], ["O", 0.3927, 0.9181, 0.459], ["O", 0.6173, 0.9222, 0.035], ["O", 0.394, 0.5213, 0.8546], ["Ta", 0.6045, 0.6422, 0.5949], ["O", 0.3283, 0.082, 0.8701], ["Ta", 0.808, 0.7327, 0.4372], ["O", 0.7263, 0.8747, 0.8096], ["O", 0.8709, 0.1324, 0.3771], ["Ta", 0.8986, 0.9941, 0.3043], ["O", 0.6483, 0.6667, 0.7393], ["O", 0.8639, 0.0287, 0.6707], ["Ta", 0.2973, 0.4968, 0.2847], ["O", 0.9999, 0.1406, 0.5449], ["O", 0.7362, 0.7924, 0.5823], ["O", 0.9493, 0.2939, 0.1687], ["Si", 0.624, 0.3158, 0.6894], ["Ta", 0.3687, 0.759, 0.447], ["Ta", 0.897, 0.4708, 0.99], ["O", 0.7948, 0.7709, 0.9946], ["O", 0.864, 0.322, 0.9761], ["O", 0.9865, 0.5178, 0.8656], ["Ta", 0.1689, 0.7842, 0.6869], ["O", 0.1018, 0.8534, 0.5579], ["O", 0.3579, 0.6123, 0.3715], ["O", 0.2208, 0.8203, 0.3677], ["Si", 0.1365, 0.9058, 0.4379], ["O", 0.784, 0.0922, 0.0229], ["O", 0.6282, 0.9992, 0.6052], ["O", 0.5459, 0.3799, 0.7812], ["O", 0.0179, 0.1404, 0.9565], ["O", 0.5415, 0.2962, 0.5789], ["Si", 0.8759, 0.5971, 0.2224], ["O", 0.1561, 0.6236, 0.9716], ["O", 0.2839, 0.7309, 0.5733], ["Si", 0.9447, 0.2224, 0.4519], ["O", 0.5089, 0.0973, 0.4415], ["O", 0.3372, 0.1801, 0.5363], ["O", 0.4943, 0.5368, 0.6399], ["Ta", 0.0365, 0.3895, 0.2516], ["Ta", 0.7485, 0.6908, 0.8641], ["Si", 0.4433, 0.4598, 0.7422], ["Si", 0.3639, 0.989, 0.7741], ["O", 0.2671, 0.9193, 0.7177], ["O", 0.2129, 0.1776, 0.0924], ["O", 0.8204, 0.5346, 0.1161], ["Ta", 0.3047, 0.633, 0.9257], ["O", 0.0829, 0.647, 0.7004], ["Ta", 0.5024, 0.8371, 0.9691], ["Ta", 0.0531, 0.9865, 0.8858], ["O", 0.9104, 0.2511, 0.7132], ["O", 0.8164, 0.8922, 0.3977], ["O", 0.4197, 0.1686, 0.0855], ["O", 0.9434, 0.6985, 0.4727], ["O", 0.7724, 0.5455, 0.9116], ["O", 0.9221, 0.939, 0.9508], ["O", 0.034, 0.4809, 0.0894], ["O", 0.0545, 0.0799, 0.7544], ["Ta", 0.1256, 0.6232, 0.1324], ["Si", 0.9718, 0.5803, 0.744], ["O", 0.2982, 0.0033, 0.2628], ["O", 0.8764, 0.6772, 0.7658], ["O", 0.0342, 0.934, 0.3519], ["O", 0.4539, 0.9057, 0.838], ["O", 0.7886, 0.6741, 0.289], ["Si", 0.9596, 0.1298, 0.6734], ["O", 0.7123, 0.5992, 0.4948], ["O", 0.0763, 0.8547, 0.7991], ["O", 0.9332, 0.4778, 0.6613], ["O", 0.5129, 0.7402, 0.516], ["O", 0.4177, 0.7894, 0.2746], ["O", 0.953, 0.0759, 0.1748], ["O", 0.1719, 0.977, 0.9884], ["Ta", 0.3468, 0.0645, 0.4148], ["O", 0.1813, 0.7741, 0.1489], ["O", 0.9258, 0.494, 0.2985], ["Ta", 0.3032, 0.8579, 0.2064], ["O", 0.8104, 0.9204, 0.1832], ["Ta", 0.3282, 0.2616, 0.1819], ["O", 0.9796, 0.6755, 0.1784], ["O", 0.737, 0.3879, 0.6735], ["O", 0.5908, 0.7214, 0.93], ["O", 0.3391, 0.394, 0.6878], ["O", 0.1959, 0.3554, 0.2163], ["Ta", 0.746, 0.9247, 0.6667], ["Ta", 0.7798, 0.9264, 0.034], ["Ta", 0.5323, 0.1329, 0.592], ["Ta", 0.2758, 0.3269, 0.5578], ["O", 0.0341, 0.2888, 0.3747], ["Si", 0.8673, 0.3608, 0.6414], ["O", 0.6461, 0.1836, 0.7075], ["O", 0.3884, 0.7297, 0.0163], ["O", 0.2814, 0.4099, 0.4236], ["O", 0.4051, 0.3986, 0.2111], ["O", 0.1981, 0.0244, 0.4604], ["Ta", 0.9122, 0.1786, 0.0567], ["O", 0.8683, 0.317, 0.5121], ["Ta", 0.3044, 0.0702, 0.0241], ["O", 0.4317, 0.0657, 0.6888], ["O", 0.284, 0.5687, 0.1356]]}, "structure_after_r2scan": {"lattice_angstrom": [[12.331, -0.149, 0.096], [-0.149, 11.855, 0.042], [0.096, 0.042, 11.693]], "sites_fractional": [["O", 0.2853, 0.7107, 0.8065], ["O", 0.3397, 0.2066, 0.3148], ["O", 0.1286, 0.3567, 0.6066], ["O", 0.1399, 0.5512, 0.2671], ["O", 0.3739, 0.9391, 0.0639], ["O", 0.3793, 0.9262, 0.465], ["O", 0.6219, 0.9173, 0.0425], ["O", 0.3867, 0.5103, 0.8631], ["Ta", 0.5985, 0.6383, 0.5888], ["O", 0.3207, 0.0927, 0.8553], ["Ta", 0.8001, 0.713, 0.4496], ["O", 0.7628, 0.8544, 0.7579], ["O", 0.8828, 0.1246, 0.3945], ["Ta", 0.9057, 0.9888, 0.3143], ["O", 0.6685, 0.6304, 0.7288], ["O", 0.87, 0.0395, 0.6553], ["Ta", 0.2938, 0.504, 0.2741], ["O", 0.0213, 0.1569, 0.5534], ["O", 0.6958, 0.7782, 0.5654], ["O", 0.958, 0.2883, 0.1714], ["Si", 0.6261, 0.3077, 0.7086], ["Ta", 0.3669, 0.7673, 0.4443], ["Ta", 0.8903, 0.4707, 0.9893], ["O", 0.7804, 0.7745, 0.9901], ["O", 0.8565, 0.3172, 0.9814], ["O", 0.9869, 0.5127, 0.8679], ["Ta", 0.1771, 0.7758, 0.6929], ["O", 0.1025, 0.8391, 0.5615], ["O", 0.3513, 0.6262, 0.3498], ["O", 0.2189, 0.8173, 0.3625], ["Si", 0.1336, 0.8933, 0.4379], ["O", 0.785, 0.0837, 0.0382], ["O", 0.6535, 0.0111, 0.5802], ["O", 0.5442, 0.3826, 0.7858], ["O", 0.0122, 0.1378, 0.9614], ["O", 0.5731, 0.2901, 0.5796], ["Si", 0.8861, 0.6005, 0.2208], ["O", 0.1535, 0.6309, 0.9583], ["O", 0.2825, 0.7274, 0.5722], ["Si", 0.9521, 0.2258, 0.4609], ["O", 0.4857, 0.1155, 0.4497], ["O", 0.2883, 0.1888, 0.5318], ["O", 0.4822, 0.5444, 0.6496], ["Ta", 0.0411, 0.3964, 0.2472], ["Ta", 0.7574, 0.6978, 0.8433], ["Si", 0.4407, 0.4547, 0.7474], ["Si", 0.363, 0.9956, 0.7653], ["O", 0.2701, 0.9168, 0.716], ["O", 0.2138, 0.1833, 0.0852], ["O", 0.8219, 0.5335, 0.1225], ["Ta", 0.3091, 0.6266, 0.936], ["O", 0.091, 0.6374, 0.7021], ["Ta", 0.5083, 0.8445, 0.9596], ["Ta", 0.0497, 0.9751, 0.8956], ["O", 0.9221, 0.2489, 0.7289], ["O", 0.8319, 0.8891, 0.4559], ["O", 0.4135, 0.177, 0.076], ["O", 0.9172, 0.6706, 0.5127], ["O", 0.7804, 0.5532, 0.9118], ["O", 0.9228, 0.9295, 0.9728], ["O", 0.0281, 0.4815, 0.088], ["O", 0.0516, 0.0684, 0.761], ["Ta", 0.1224, 0.6315, 0.1172], ["Si", 0.9774, 0.5761, 0.7433], ["O", 0.2919, 0.0126, 0.2622], ["O", 0.8919, 0.6777, 0.7644], ["O", 0.0292, 0.9118, 0.3534], ["O", 0.455, 0.9265, 0.836], ["O", 0.8065, 0.6816, 0.2913], ["Si", 0.9692, 0.1314, 0.6789], ["O", 0.6945, 0.5817, 0.4829], ["O", 0.0838, 0.8459, 0.8105], ["O", 0.9292, 0.4749, 0.6639], ["O", 0.5009, 0.73, 0.5066], ["O", 0.4189, 0.8109, 0.2718], ["O", 0.9516, 0.0683, 0.1858], ["O", 0.1693, 0.9809, 0.9918], ["Ta", 0.3295, 0.076, 0.4218], ["O", 0.1892, 0.7767, 0.1395], ["O", 0.9361, 0.5015, 0.3009], ["Ta", 0.303, 0.8687, 0.2044], ["O", 0.8021, 0.9094, 0.215], ["Ta", 0.325, 0.2674, 0.175], ["O", 0.9809, 0.6829, 0.1633], ["O", 0.745, 0.3675, 0.7023], ["O", 0.5974, 0.7498, 0.8893], ["O", 0.348, 0.379, 0.6872], ["O", 0.1945, 0.3596, 0.2135], ["Ta", 0.7709, 0.9234, 0.6152], ["Ta", 0.7794, 0.9194, 0.0565], ["Ta", 0.5502, 0.1275, 0.5932], ["Ta", 0.2609, 0.3419, 0.5588], ["O", 0.0325, 0.3002, 0.3788], ["Si", 0.869, 0.353, 0.6565], ["O", 0.6229, 0.1751, 0.7416], ["O", 0.4068, 0.7288, 0.01], ["O", 0.2785, 0.424, 0.4186], ["O", 0.3985, 0.4089, 0.199], ["O", 0.1855, 0.0174, 0.4558], ["Ta", 0.9092, 0.1795, 0.0592], ["O", 0.8673, 0.3076, 0.5247], ["Ta", 0.3019, 0.0765, 0.0132], ["O", 0.4278, 0.0675, 0.6681], ["O", 0.2782, 0.568, 0.1071]]}, "run_times": ["r²SCAN and HSE06 on the channel's crystal in our DFT code (8 atoms): 279 s on 16 vCPUs (AMD EPYC).", "melt, quench and vibrations of the glass with PET-MAD, 6 runs (104 atoms): 1,249 to 1,874 s each on 4 vCPUs (AMD EPYC, Intel Xeon).", "r²SCAN relaxation of the glass in our DFT code, 6 runs (104 atoms): 142 to 403 s each on 16 vCPUs (AMD EPYC, Intel Xeon).", "levels of the glass in our DFT code, once with HSE06 and twice with dielectric-dependent PBE0, 6 runs (104 atoms): 232 to 567 s each on 16 vCPUs (AMD EPYC, Intel Xeon).", "melt and quench of the insulator on the channel with PET-MAD, 10 runs (244 atoms): 853 to 1,326 s each on 16 vCPUs (AMD EPYC, Intel Xeon).", "r²SCAN relaxation of the stack in our DFT code, 10 runs (244 atoms): 240 to 508 s each on 16 vCPUs (AMD EPYC, Intel Xeon)."]}